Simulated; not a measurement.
{"formula": "TiTa4Mo", "space_group": "C2/m", "property": "optical response and colour of a metal", "method": {"name": "r²SCAN", "program": "dft", "known_error": "In our tests on 21 metals, its reflectance near 633 nm missed the measured one by 4 percentage points in the median, but by 19 to 28 in copper, TiN and AuAl₂, and in an earlier test by 38 in VN."}, "notes": ["The spectrum is that of independent particles, without local fields or spin–orbit coupling. The free electrons' damping isn't calculated, but taken as 0.1 eV. The transitions between bands are smeared by 0.1 eV, and their lifetimes, which would smooth peaks and dips, are left out.", "A reflectance is a flat surface's at normal incidence, and the colour is that of its mirror reflection in daylight. They and ε are means over polarisations. The film is free-standing and has that mean ε, and the sunlight is AM1.5G. The sphere is far smaller than the wavelength, and a value for a range is a mean over photon energy. The dip is the lowest clear local minimum from 390 to 750 nm, and its place is only rough.", "The lowest plasmon is taken as the first energy at which ε₁ rises through zero with an ε₂ under 2, or under 5 if that zero is sharp. The strongest peak of energy loss can lie far higher. Over 8 eV ε₁ often grazes zero, so the plasmon can be many eV wide, and another zero could have counted. Its energy hasn't been tested against measurement."], "structure": {"cell": {"a": 10.3, "b": 3.224, "c": 6.623, "beta": 108.27}, "sites": [["Ti", "2a", 0, 0, 0], ["Ta", "4i", 0.3324, 0, 0.1736], ["Ta", "4i", 0.3426, 0, 0.6607], ["Mo", "2c", 0, 0, 0.5]], "relaxed_in": "r²SCAN", "starting_structure": "a calculated one from the Alexandria database"}, "values": {"unscreened_plasma_energy_of_free_electrons_eV": 6.05, "least_unscreened_plasma_energy_over_polarisations_eV": 5.27, "polarisation_of_plasmon_and_onset": "in the direction in which the crystal conducts best", "lowest_plasmon_eV": 21.37, "interband_onset_eV": null, "reflectance_percent": {"450 nm": 47, "550 nm": 46, "633 nm": 53, "650 nm": 55}, "permittivity_at_633_nm": {"ε1": -3.0, "ε2": 14}, "dip_in_reflectance": {"wavelength_nm": 520, "reflectance_percent": 46}, "interband_ε2": {"0.5 eV": 83, "0.75 eV": 41, "1 eV": 29, "1.25 eV": 25, "1.5 eV": 19, "2 eV": 14, "3 eV": 18, "5 eV": 16}, "plasmonic_quality_−ε1/ε2_at_633_nm": 0.21, "colour_CIELAB": {"L*": 75, "a*": 4, "b*": 0, "C*": 4}, "sunlight_absorbed_by_an_opaque_piece_percent": 36, "daylight_through_a_10_nm_film_percent": 30, "width_of_hyperbolic_range_eV": 0.0, "absorption_of_a_small_sphere_in_water_um2_per_um3": {"400 to 700 nm": 14, "700 to 1350 nm": 4.7}, "mean_interband_ε2_from_800_to_2500_nm": 34}, "ground_state": {"method": "r²SCAN", "program": "dft", "energy_above_hull_meV_per_atom": 44, "magnetic_order": "none"}, "notes_on_the_results": {"notes": ["The free electrons' plasma energy is 6.05 eV (7.0 along b, 5.7 perpendicular to the ab plane and 5.3 along a). The plasmon is given for light polarised in the direction in which the crystal conducts best. That polarisation's ε₁ first rises through zero at 2.18 eV, but with an ε₂ of 13 that is too damped to count as a plasmon. The lowest zero that is sharp, or has little loss, is the plasmon at 21.37 eV.", "Up to 8 eV, the mean ε₂ of the transitions between bands has a local peak of 18 at 3.0 eV. For light polarised in the direction in which the crystal conducts best, the ε₂ of the transitions between bands is already over 1 at 0.3 eV, the lowest energy that is looked at, so no onset is given. A clear window, in which it stays under 1 just above the plasmon, is looked for only where the plasmon lies under 5 eV.", "At 633 nm, depending on the polarisation, the reflectance runs from 53 to 55%, a contrast of 2 points.", "The absorption of a small sphere of it in water has no strong, clear peak between 0.5 and 5 eV, but rises to 33 μm² per μm³ by 5 eV. The sphere's plasmon needs ε₁ near −3.5 and a small ε₂.", "From 3.88 eV to 5.03 eV, ε₁ is negative for one polarisation and positive for another, and that is the widest of several such stretches. But to count as hyperbolic it has to be larger in size than ε₂ in both, and no such range is 0.05 eV wide. Within that stretch it comes nearest at 4.60 eV, where ε is −1.1 + 15i perpendicular to the ab plane and 1.0 + 15i along a."]}, "run_times": {"this_property": ["r²SCAN single point with independent-particle optics (6 atoms, 648 k-points, 324-point k-mesh for the optics, 104 bands, k·p interpolation between the k-points): 3.0 min on 4 vCPUs (Intel Xeon)."]}}